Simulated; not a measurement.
{"formula": "MgHfWO6", "space_group": "P4_2nm", "property": "orbital make-up of the electronic states", "method": {"name": "r²SCAN, with Löwdin's projections of the states", "program": "our DFT code", "known_error": "In our tests on 61 crystals, our DFT code and VASP agreed within 0.05 eV on a centre and 1 point on a share nine times in ten, but another choice of orbitals often changes a share by 10 to 60% of itself, and typically moves a centre by 0.1 eV, or by 0.3 for an early metal's d and 0.7 for a metal's p."}, "notes": ["Our DFT code projects the states on free atoms' orbitals, made orthogonal by Löwdin's method, and our own script averages over energy, so counts and shares are approximate.", "A shell's centre is the mean energy of the middle 80% of its filled states, over all its element's atoms, and its marks are the means around their 10% and 90% points. Its count includes its share of the bonds, so a formally empty shell has one too.", "What a shell has below the lowest energy that is counted, as in the 2s bands of N, O and F, is left out, so its count can be short.", "Energies are from the valence-band top, and states are counted down to −12 eV. A shell may have gaps between its marks, so its centre is a mean and needn't be a level. Weight in a distant band can pull a mark far out, and the centre too.", "The shares of the highest filled and the lowest empty state are means over any states that are degenerate with them. Those within 0.3 eV can differ, since a flatter band nearby can outweigh that state.", "The rest of the states lies in shells that aren't named, such as most elements' outer s, or in no orbital, as between the atoms. Most metals' empty p shells aren't projected on, so their neighbours' counts and shares take in part of that weight.", "These states are calculated without spin–orbit coupling, which would split Hf 5d and W 5d.", "The remaining notes are on the crystal's structure and ground state.", "The gap in r²SCAN is typically 20 to 30% too narrow, by our tests."], "structure": {"cell": {"a": 4.739, "c": 9.233}, "sites": [["Mg", "2a", 0, 0, 0], ["Hf", "2a", 0, 0, 0.3316], ["W", "2a", 0, 0, 0.6671], ["O", "4c", 0.1904, 0.1904, 0.5132], ["O", "4c", 0.1922, 0.1922, 0.8213], ["O", "4c", 0.2121, 0.2121, 0.17]], "relaxed_in": "r²SCAN", "starting_structure": "a calculated one from the Alexandria database"}, "values": {"filled_shells": {"Hf 5d": {"electrons_per_atom": 1.6, "centre_eV": -3.65, "lower_mark_eV": -5.6, "upper_mark_eV": -1.6}, "W 5d": {"electrons_per_atom": 3.0, "centre_eV": -4.69, "lower_mark_eV": -5.7, "upper_mark_eV": -2.8}, "O 2p": {"electrons_per_atom": 5.0, "centre_eV": -2.67, "lower_mark_eV": -5.2, "upper_mark_eV": -0.9}}, "shares_within_0.3_eV_of_the_valence_band_top_percent": {"O 2p": 99, "the rest": 1}, "shares_within_0.3_eV_of_the_conduction_band_bottom_percent": {"W 5d": 64, "O 2p": 21, "Hf 5d": 10, "the rest": 5}, "shares_of_the_highest_filled_state_percent": {"O 2p": 99}, "shares_of_the_lowest_empty_state_percent": {"W 5d": 61, "Hf 5d": 21, "O 2p": 16, "the rest": 2}}, "ground_state": {"method": "r²SCAN", "program": "our DFT code", "energy_above_hull_meV_per_atom": 66, "magnetic_order": "none"}, "run_times": {"this_property": ["Our DFT code, r²SCAN single point with density of states (18 atoms, 108 k-points, 864-point k-mesh for the density of states): 29 s on 16 vCPUs (AMD EPYC)."]}}